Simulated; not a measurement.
{"formula": "Cr3Ga", "space_group": "Pm-3n", "property": "relaxed structure and ground state", "method": {"name": "PBE+D3", "program": "dft", "in_general": "The crystal is relaxed with density functional theory in a plane-wave PAW code, using PBE+D3, with spin. That is PBE, a GGA functional, with the D3(BJ) correction for dispersion forces. DFT starts from a learned potential's guess (PET-MAD or PET-OMat) where that lies near the starting structure, and from the starting structure too where the guess goes far. A few collinear magnetic orders are tried wherever a moment survives, and the relaxation keeps the starting symmetry unless such an order lowers it. All this is at 0 K, for perfectly ordered crystals, without zero-point energy, spin–orbit coupling or a Hubbard U."}, "values": {"volume_Å3_per_atom": 11.75, "density_g_per_cm3": 7.98, "formation_energy_eV_per_atom": -0.074, "band_gap_eV": 0.0, "magnetic_order": "none"}, "structure": {"cell": {"a": 4.547}, "sites": [["Cr", "6c", 0.25, 0, 0.5], ["Ga", "2a", 0, 0, 0]], "relaxed_in": "PBE+D3", "starting_structure": "a measured one from the Crystallography Open Database", "before_relaxation": {"space_group": "Pm-3n", "cell": {"a": 4.652}, "sites": [["Cr", "6c", 0.25, 0, 0.5], ["Ga", "2a", 0, 0, 0]]}}, "measured": ["Measured at an unlisted temperature: a = 4.652 Å (Girgis, Journal of the Less-Common Metals 65, 1, 1979; COD 1524415). The relaxed volume is 6.6% smaller."], "notes_on_the_results": {"notes": ["Relaxed Cr₃Ga: space group Pm-3n, 8 atoms in the primitive cell, 11.75 Å³ per atom, 7.98 g/cm³", "Neighbours: Cr has 10 Cr (2 at 2.27 and 8 at 2.78 Å) and 4 Ga at 2.54 Å. Ga has 12 Cr at 2.54 Å [icosahedron]. The shortest Ga–Ga distance is 3.94 Å.", "Formation energy: −0.074 eV per atom, from antiferromagnetic bcc Cr (space group Im-3m) and α-Ga (space group Cmce).", "Magnetism: no moments. No lower state came from starting with parallel or opposed spins.", "Band gap (PBE+D3): none, so it is a metal. The density of states at the Fermi level, averaged over about 0.1 eV, is 0.68 per eV per atom."]}, "run_times": {"this_calculation": ["PBE+D3 single point, 18 runs: from 4 s (8 atoms, 11×11×11 k-mesh) to 47 s (16 atoms, 250 k-points, spin-polarised, light settings) on 4 vCPUs, summing to 4.1 min.", "PBE+D3 single point (16 atoms, 6×6×6 k-mesh, spin-polarised, light settings): 6 s on 16 vCPUs (AMD EPYC).", "PBE+D3 relaxation (8 atoms, 500 k-points, 5 steps): 15 s on 4 vCPUs (Intel Xeon).", "PBE+D3 relaxation, 2 runs (16 atoms, 180 k-points, spin-polarised): 16 s (8 steps) and 26 s (9 steps) on 16 vCPUs (AMD EPYC).", "PBE+D3 single point with band energies, 2 runs (8 atoms, 500 k-points, bands at 91 k-points): 9 to 10 s each on 4 vCPUs (Intel Xeon).", "s-dftd3, D3 dispersion energies at several volumes (8 atoms): 1 s on 4 vCPUs (Intel Xeon).", "Together these used 31 vCPU-minutes."]}}